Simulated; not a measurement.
{"material": "amorphous SiO₂/largely crystalline HfO₂ with an oxide layer of 75% Nd and 25% Sm", "family": "dipole layers between amorphous silica and largely crystalline hafnia", "design": {"dopant": "Sm", "codopant": "Nd", "share": 75}, "added_cations_1e14_per_cm2": {"Nd": 5.44, "Sm": 1.81}, "method": "Learned potentials made this structure. NEP89 quenched the two films, and PET-MAD relaxed them, and then, with every mass set to 25 u, melted the middle of the stack at 5000 K, held it at 3200 K for 4.5 ps, cooled it to 1400 K in 9 ps and then to 100 K, and relaxed it. r²SCAN in our DFT code at 500 eV (PAW, Γ point, dipole correction) then relaxed it for up to 12 steps, towards 0.12 eV/Å. Atoms tagged 0 stayed where the potentials put them, and those tagged 2 moved as one body. The undoped stacks' and crystalline oxides' values were calculated beforehand in our DFT code, with the same PAW files. A threshold shift is the vacuum step of a blank, which is the same stack with a layer of HfO₂, less this stack's. The learned potential is poor for open 4f shells, so it melted La in place of Nd, and only the DFT relaxation tells the two apart. There Nd is trivalent, with its 4f electrons held in the core, so their levels are left out of the gap. The learned potential is poor for open 4f shells, so it melted Y in place of Sm, and only the DFT relaxation tells the two apart. There Sm is trivalent, with its 4f electrons held in the core, so their levels are left out of the gap.", "check_against_measurements": "This method missed its check: for six elements, differences between mean shifts were 0.32 V off, where 0.25 was allowed and predicting no change gives 0.44. That supports a large change's direction, and not its size. The other quantities are unchecked. No measured shift was compared for Nd. No measured shift was compared for Sm.", "limits": "There is no silicon channel, gate metal or fixed charge, and the layer was put at the interface by hand. The potentials have no explicit long-range electrostatics. PET-MAD's energies favour large dipoles more than r²SCAN's do, so it probably exaggerates differences between layers. The slab's free faces can set its gap. The melt's height is fixed by an assumed volume for each oxide, which the added thickness mostly repeats.", "note": "This is one small glass. Its step scatters from glass to glass by 0.6 to 1.2 V, depending on the layer, so only the mean of many is a prediction. A state's shares are as our DFT code divides it among the atoms, and another division would give other shares.", "caution": "Some of these results are doubtful; see the notes after them.", "zero_of_the_shifts": "The blank only adds HfO₂ to HfO₂, which should shift nothing, yet its vacuum step lies 0.26 ± 0.05 V from that of the stack with no layer, for an unknown cause. So the zero of these shifts is unsure by about that much, and those from the blank were mostly more negative than the measured ones.", "threshold_shift_of_all_cells_V": {"mean": -0.48, "standard_error": 0.07, "cells": 128, "mean_from_the_stack_with_no_layer": -0.215}, "r2SCAN": {"vacuum_step_hafnia_less_silica_eV": -1.42, "slab_gap_eV": 4.263, "highest_filled_state_shares": {"O": 0.96, "Si": 0.0, "Hf": 0.04, "Nd": 0.0, "Sm": 0.0}, "lowest_empty_state_shares": {"O": 0.44, "Si": 0.0, "Hf": 0.54, "Nd": 0.01, "Sm": 0.0}, "threshold_shift_V": 0.393, "largest_force_left_eV_per_angstrom": 0.132, "dopants": {"Nd": {"effective_coordination_number": 5.93, "oxygen_bond_angstrom": 2.425, "share_of_its_oxygens_on_Si": 0.38, "share_of_its_oxygens_on_Hf": 0.62}, "Sm": {"effective_coordination_number": 5.61, "oxygen_bond_angstrom": 2.335, "share_of_its_oxygens_on_Si": 0.0, "share_of_its_oxygens_on_Hf": 0.82}}, "Si_O_Si_bridges": 43, "oxygens_on_one_Si": 10, "O_O_bonds": 0}, "structure_from_the_learned_potentials": {"cell_angstrom": [10.5, 10.5, 29.0], "elements": "O Si O Si O O O O O O Si O Si O O O O Si O Si O O O Si O O Si O O O O Si Si Si O O Si O Si O O O O O O O Si Si Si O Si O Si Si O Si O O O O Si O Si Si O O O O O O Si O O Hf O O O O O O O Hf O O Hf O O Hf Hf Hf Hf O O O O O Hf O O O O O Hf O Hf Hf Hf O Hf O Hf Hf O O O Hf O Hf Hf O O O O Hf O O O O O O Hf O O Hf O O Hf O O Hf Hf O O O Nd O O Nd O Nd Nd Nd O Sm O Nd O O O O Sm O O O", "tags": "10001100010110110101101110011001111100011100111000100111100001000000010011211212221112221112221121211221212112211211211221221222211222112112221111111111111111111111", "positions_angstrom": [[1.357, 0.981, 10.402], [8.499, 0.38, 6.333], [6.005, 5.307, 7.925], [9.253, 5.872, 6.868], [8.09, 1.695, 11.639], [7.026, 3.396, 9.67], [2.183, 1.842, 8.114], [8.112, 10.235, 7.776], [0.698, 2.908, 6.193], [2.084, 5.164, 17.058], [9.8, 2.844, 7.04], [7.482, 6.663, 10.459], [1.007, 2.064, 9.233], [5.594, 0.103, 7.306], [3.565, 3.574, 12.458], [0.01, 7.52, 12.288], [1.512, 9.627, 7.782], [6.153, 6.32, 14.64], [10.091, 1.973, 8.377], [8.114, 7.698, 9.32], [4.478, 4.022, 9.826], [7.318, 10.379, 5.321], [6.497, 0.814, 9.741], [4.754, 3.778, 11.439], [5.568, 2.327, 11.558], [7.854, 5.862, 6.036], [1.434, 7.113, 6.019], [10.27, 10.227, 11.951], [2.918, 8.342, 9.727], [1.994, 0.681, 5.753], [9.397, 4.352, 7.406], [1.325, 6.607, 12.647], [9.627, 8.702, 11.633], [0.953, 0.917, 11.981], [1.265, 5.092, 12.036], [4.135, 9.56, 11.836], [5.011, 2.874, 6.118], [5.503, 6.865, 5.818], [4.252, 7.87, 5.826], [6.841, 8.73, 9.014], [2.628, 7.375, 12.126], [8.212, 8.934, 12.384], [9.069, 6.907, 8.131], [4.816, 9.271, 5.11], [9.353, 8.485, 10.068], [4.996, 7.216, 11.066], [6.308, 6.443, 11.584], [2.5, 8.381, 8.174], [2.096, 2.129, 6.509], [8.59, 2.023, 6.31], [3.69, 8.187, 11.177], [5.71, 4.23, 5.537], [5.738, 3.947, 8.801], [0.285, 3.873, 11.509], [9.321, 4.38, 11.874], [6.916, 2.094, 10.642], [0.837, 3.493, 10.015], [1.685, 7.072, 7.638], [0.053, 6.23, 5.9], [9.991, 10.393, 6.027], [1.025, 9.971, 6.252], [5.889, 4.878, 11.787], [6.66, 10.376, 8.488], [6.28, 5.552, 6.324], [3.852, 8.416, 7.292], [5.303, 1.534, 5.236], [3.381, 3.003, 6.084], [5.571, 2.79, 7.662], [1.128, 8.597, 5.424], [1.937, 0.491, 13.17], [5.718, 0.02, 5.683], [2.946, 6.941, 5.333], [1.066, 0.35, 20.265], [8.124, 7.461, 17.126], [6.394, 9.407, 22.07], [5.477, 8.371, 19.436], [4.862, 5.4, 20.049], [6.391, 4.161, 22.072], [8.198, 5.3, 20.267], [8.144, 3.834, 23.883], [8.143, 9.086, 23.884], [4.641, 5.275, 22.365], [0.586, 2.628, 19.012], [10.135, 7.261, 17.824], [10.221, 7.245, 19.836], [9.892, 9.409, 22.067], [1.15, 1.392, 23.83], [8.142, 0.024, 22.357], [8.281, 0.271, 13.047], [2.807, 1.209, 19.785], [9.763, 4.081, 19.668], [9.895, 1.434, 21.876], [4.644, 1.392, 23.83], [2.89, 4.162, 22.072], [6.842, 4.923, 15.129], [6.928, 6.079, 17.902], [4.644, 0.022, 22.358], [2.986, 10.162, 18.363], [1.14, 3.832, 23.89], [7.444, 9.363, 17.474], [8.24, 7.801, 19.469], [6.393, 6.685, 21.881], [2.892, 7.938, 23.462], [9.856, 0.768, 17.465], [2.892, 2.686, 23.457], [3.512, 4.885, 18.489], [9.893, 2.688, 23.458], [0.755, 5.452, 20.142], [0.026, 2.891, 16.852], [1.138, 9.086, 23.884], [1.142, 5.273, 22.365], [9.772, 1.016, 19.445], [6.096, 1.136, 17.752], [2.895, 1.439, 21.87], [9.189, 6.624, 15.56], [3.232, 8.568, 19.598], [4.638, 3.832, 23.886], [6.545, 6.644, 19.802], [0.635, 6.354, 16.212], [9.896, 4.158, 22.071], [8.135, 1.396, 23.828], [4.341, 2.462, 14.972], [1.149, 6.645, 23.834], [1.141, 0.025, 22.357], [8.478, 2.559, 19.34], [2.897, 6.688, 21.878], [2.891, 9.413, 22.075], [9.892, 6.684, 21.88], [8.144, 6.644, 23.836], [3.667, 10.218, 15.493], [6.455, 10.158, 19.14], [6.391, 1.435, 21.872], [4.644, 9.082, 23.884], [6.393, 7.936, 23.462], [3.446, 7.091, 18.346], [1.325, 8.29, 19.986], [9.893, 7.941, 23.46], [3.348, 2.815, 18.854], [9.631, 4.555, 17.776], [6.39, 2.687, 23.455], [8.144, 5.274, 22.363], [4.643, 6.642, 23.84], [8.605, 2.724, 16.016], [8.125, 10.492, 20.156], [7.006, 3.814, 17.387], [4.528, 0.108, 20.241], [6.739, 0.474, 14.221], [4.376, 0.795, 13.284], [9.453, 0.22, 14.637], [3.006, 4.264, 14.657], [1.167, 10.281, 15.448], [3.986, 8.031, 16.162], [1.744, 1.919, 16.317], [3.963, 1.546, 16.791], [0.355, 4.212, 15.336], [8.911, 4.651, 14.095], [6.778, 6.711, 13.147], [4.734, 4.264, 17.168], [6.508, 7.54, 15.678], [1.66, 8.115, 16.123], [7.877, 0.606, 16.166], [1.4, 6.358, 14.238], [4.519, 6.226, 14.652], [0.44, 2.433, 12.366]]}, "structure_after_r2SCAN": {"cell_angstrom": [10.5, 10.5, 29.0], "elements": "O Si O Si O O O O O O Si O Si O O O O Si O Si O O O Si O O Si O O O O Si Si Si O O Si O Si O O O O O O O Si Si Si O Si O Si Si O Si O O O O Si O Si Si O O O O O O Si O O Hf O O O O O O O Hf O O Hf O O Hf Hf Hf Hf O O O O O Hf O O O O O Hf O Hf Hf Hf O Hf O Hf Hf O O O Hf O Hf Hf O O O O Hf O O O O O O Hf O O Hf O O Hf O O Hf Hf O O O Nd O O Nd O Nd Nd Nd O Sm O Nd O O O O Sm O O O", "tags": "10001100010110110101101110011001111100011100111000100111100001000000010011211212221112221112221121211221212112211211211221221222211222112112221111111111111111111111", "positions_angstrom": [[1.341, 1.063, 10.413], [8.499, 0.38, 6.333], [6.005, 5.307, 7.925], [9.253, 5.872, 6.868], [8.091, 1.758, 11.563], [7.016, 3.433, 9.671], [2.183, 1.842, 8.114], [8.112, 10.235, 7.776], [0.698, 2.908, 6.193], [1.607, 5.53, 16.88], [9.8, 2.844, 7.04], [7.427, 6.628, 10.326], [1.01, 2.127, 9.23], [5.594, 0.103, 7.306], [3.372, 3.508, 12.253], [-0.057, 7.56, 12.22], [1.512, 9.627, 7.782], [5.82, 6.554, 14.313], [10.091, 1.973, 8.377], [8.096, 7.707, 9.265], [4.408, 3.994, 9.724], [7.318, 10.379, 5.321], [6.474, 0.824, 9.735], [4.625, 3.782, 11.338], [5.52, 2.381, 11.519], [7.854, 5.862, 6.036], [1.434, 7.113, 6.019], [10.205, 10.283, 11.876], [2.906, 8.534, 9.707], [1.994, 0.681, 5.753], [9.397, 4.352, 7.406], [1.283, 6.73, 12.603], [9.574, 8.762, 11.575], [0.838, 1.012, 11.959], [1.159, 5.129, 12.23], [4.003, 9.512, 12.04], [5.011, 2.874, 6.118], [5.503, 6.865, 5.818], [4.252, 7.87, 5.826], [6.821, 8.742, 8.992], [2.57, 7.287, 11.871], [8.159, 8.954, 12.322], [9.069, 6.907, 8.131], [4.816, 9.271, 5.11], [9.31, 8.517, 10.017], [4.957, 7.348, 10.853], [6.194, 6.487, 11.376], [2.5, 8.381, 8.174], [2.096, 2.129, 6.509], [8.59, 2.023, 6.31], [3.644, 8.258, 11.137], [5.71, 4.23, 5.537], [5.738, 3.947, 8.801], [0.2, 3.956, 11.475], [9.239, 4.526, 11.681], [6.876, 2.125, 10.617], [0.843, 3.578, 10.004], [1.685, 7.072, 7.638], [0.053, 6.23, 5.9], [9.991, 10.393, 6.027], [1.025, 9.971, 6.252], [5.692, 4.958, 11.672], [6.66, 10.376, 8.488], [6.28, 5.552, 6.324], [3.852, 8.416, 7.292], [5.303, 1.534, 5.236], [3.381, 3.003, 6.084], [5.571, 2.79, 7.662], [1.128, 8.597, 5.424], [1.802, 0.652, 13.178], [5.718, 0.02, 5.683], [2.946, 6.941, 5.333], [0.724, 1.156, 19.904], [7.659, 8.009, 16.429], [6.052, 10.294, 21.682], [4.98, 9.044, 19.054], [4.457, 6.208, 19.689], [6.05, 5.048, 21.683], [7.951, 6.271, 19.861], [7.803, 4.721, 23.494], [7.802, 9.973, 23.495], [4.3, 6.162, 21.977], [0.297, 3.529, 18.716], [9.484, 7.929, 17.503], [9.677, 8.188, 19.485], [9.551, 10.296, 21.679], [0.809, 2.279, 23.442], [7.801, 0.91, 21.969], [8.173, 0.315, 12.933], [2.537, 1.881, 19.452], [9.519, 5.036, 19.226], [9.554, 2.321, 21.488], [4.303, 2.279, 23.441], [2.548, 5.049, 21.684], [6.639, 5.346, 15.008], [6.679, 6.748, 17.576], [4.303, 0.909, 21.97], [2.54, 10.88, 17.944], [0.799, 4.719, 23.502], [7.162, 9.859, 17.07], [7.629, 8.878, 19.445], [6.052, 7.572, 21.492], [2.551, 8.825, 23.073], [9.76, 1.558, 17.192], [2.551, 3.572, 23.069], [3.24, 5.494, 18.104], [9.552, 3.575, 23.07], [0.39, 6.4, 19.775], [-0.079, 3.641, 16.534], [0.797, 9.972, 23.496], [0.801, 6.16, 21.976], [9.487, 1.94, 19.158], [6.031, 1.735, 17.525], [2.554, 2.326, 21.482], [8.924, 7.166, 15.058], [2.821, 9.142, 18.915], [4.297, 4.719, 23.497], [6.159, 7.41, 19.416], [0.212, 6.853, 16.017], [9.554, 5.044, 21.683], [7.794, 2.282, 23.439], [4.301, 2.817, 14.712], [0.808, 7.532, 23.446], [0.8, 0.912, 21.968], [8.189, 3.508, 18.939], [2.556, 7.575, 21.489], [2.55, 10.3, 21.687], [9.551, 7.571, 21.492], [7.803, 7.531, 23.447], [3.473, 10.562, 15.287], [6.307, 10.62, 18.85], [6.05, 2.322, 21.483], [4.303, 9.969, 23.495], [6.052, 8.823, 23.074], [3.125, 7.697, 17.635], [0.908, 9.053, 19.419], [9.552, 8.828, 23.071], [3.057, 3.483, 18.544], [9.403, 5.373, 17.291], [6.049, 3.574, 23.067], [7.803, 6.161, 21.974], [4.302, 7.529, 23.451], [8.459, 3.402, 15.689], [7.864, 11.422, 19.803], [6.809, 4.422, 17.144], [4.27, 0.916, 19.831], [6.58, 0.692, 13.971], [4.217, 1.012, 13.216], [9.33, 0.473, 14.504], [2.666, 4.414, 14.33], [0.976, 10.898, 15.501], [3.36, 8.246, 15.302], [1.618, 2.703, 15.877], [3.898, 2.028, 16.618], [0.088, 4.862, 14.924], [8.614, 5.097, 13.803], [6.68, 6.802, 12.91], [4.514, 4.813, 16.881], [5.97, 7.937, 15.183], [1.135, 8.659, 15.911], [7.695, 1.256, 15.909], [1.561, 6.822, 14.198], [4.241, 6.282, 14.17], [0.29, 2.52, 12.314]]}, "notes_on_the_results": {"known_limit": "Where our DFT code holds a lanthanide's 4f shell in the core, it uses pslibrary's PAW files with an added f projector. That projector was set by agreement with VASP, so a repeat in VASP isn't wholly independent. "}, "run_times": ["melt and quench of 2 cells with the learned potential PET-MAD, 64 runs (164 atoms): 2,916 to 4,838 s each on 4 vCPUs (AMD EPYC, Intel Xeon).", "r²SCAN relaxation in our DFT code, 128 runs (164 atoms): 154 to 1,115 s each on 16 vCPUs (AMD EPYC, Intel Xeon).", "HSE06 single point in our DFT code, 4 runs (164 atoms): 474 to 1,267 s each on 16 vCPUs (AMD EPYC, Intel Xeon)."]}